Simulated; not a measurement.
{"series": "Ions by the loss of NMe3 from MMe2(NMe3), in the gas", "what_changes": "the central atom, M", "about": "These values are gathered from the members' own records, and the series may have further members that aren't given here. A pair of members is compared in the methods that have both. The methods disagree on it if two put it in opposite orders, each by more than any stated margin, and it's otherwise too close to tell if one is within that margin. Signs are counted likewise. A percentage is null where the mean size is within the margin. Agreement between methods doesn't show that they're right.", "quantities": [{"quantity": "the threshold at 0 K of dissociative ionisation, in eV", "methods_and_checks": ["A threshold is the least energy that an electron has to bring for the parts at rest, with no barrier or resonance calculated, and a negative one means that the step gives out energy. Single points in PySCF, in a triple-zeta basis with diffuse functions (quadruple zeta for CCSD(T)), on ωB97X-D3(BJ) structures, with a shared spin–orbit shift and, unless the value is vertical, zero-point energy. A member may never have been made. Each ion has the lowest form that any start reached. Other isomers weren't searched for, and may lie lower. The check that follows covers only the members that are marked as within it. On 16 measured thresholds of dissociative ionisation (of halomethanes, three hydrides and three carbonyls), ωB97M-V is off by a mean of 0.25 eV (2.1%), which passes the limit of 3% that was set beforehand, as do its trends."], "members": [{"member": "e⁻ + ZnMe2(NMe3) → ZnMe2⁺ + NMe3 + 2 e⁻", "ωB97M-V": 9.43, "PBE0-D3(BJ)": 9.17, "r²SCAN-D4": 9.15, "B2GP-PLYP-D3(BJ)": 9.33}, {"member": "e⁻ + BMe2(NMe3) → BMe2⁺ + NMe3 + 2 e⁻", "ωB97M-V": 6.87, "PBE0-D3(BJ)": 7.12, "r²SCAN-D4": 7.14, "B2GP-PLYP-D3(BJ)": 6.99, "CCSD(T)": 7.2}, {"member": "e⁻ + AlMe2(NMe3) → AlMe2⁺ + NMe3 + 2 e⁻", "ωB97M-V": 6.95, "PBE0-D3(BJ)": 7.19, "r²SCAN-D4": 7.29, "B2GP-PLYP-D3(BJ)": 7.11, "CCSD(T)": 7.26}, {"member": "e⁻ + GaMe2(NMe3) → GaMe2⁺ + NMe3 + 2 e⁻", "ωB97M-V": 6.61, "PBE0-D3(BJ)": 6.62, "r²SCAN-D4": 6.78, "B2GP-PLYP-D3(BJ)": 6.67, "CCSD(T)": 6.81}, {"member": "e⁻ + InMe2(NMe3) → InMe2⁺ + NMe3 + 2 e⁻", "ωB97M-V": 6.5, "PBE0-D3(BJ)": 6.44, "r²SCAN-D4": 6.58, "B2GP-PLYP-D3(BJ)": 6.5, "CCSD(T)": 6.61}], "agreement": {"margin": 0.05, "all methods": {"on_each_member's_sign": {"agree": 5, "disagree": 0}, "on_each_pair's_order": {"agree": 10, "disagree": 0}}, "PBE0-D3(BJ) against ωB97M-V": {"on_each_member's_sign": {"agree": 5, "disagree": 0}, "on_each_pair's_order": {"agree": 10, "disagree": 0}, "mean_difference": 0.036, "mean_absolute_difference_as_percent_of_the_mean_size": 2.3, "mean_absolute_difference_in_changes_between_members_as_percent_of_their_mean_size": 21.3}, "r²SCAN-D4 against ωB97M-V": {"on_each_member's_sign": {"agree": 5, "disagree": 0}, "on_each_pair's_order": {"agree": 10, "disagree": 0}, "mean_difference": 0.116, "mean_absolute_difference_as_percent_of_the_mean_size": 3.1, "mean_absolute_difference_in_changes_between_members_as_percent_of_their_mean_size": 23.1}, "B2GP-PLYP-D3(BJ) against ωB97M-V": {"on_each_member's_sign": {"agree": 5, "disagree": 0}, "on_each_pair's_order": {"agree": 10, "disagree": 0}, "mean_difference": 0.048, "mean_absolute_difference_as_percent_of_the_mean_size": 1.2, "mean_absolute_difference_in_changes_between_members_as_percent_of_their_mean_size": 10.3}, "CCSD(T) against ωB97M-V": {"on_each_member's_sign": {"agree": 4, "disagree": 0}, "on_each_pair's_order": {"agree": 6, "disagree": 0}, "mean_difference": 0.237, "mean_absolute_difference_as_percent_of_the_mean_size": 3.5, "mean_absolute_difference_in_changes_between_members_as_percent_of_their_mean_size": 47.8}}}, {"quantity": "the threshold at 0 K of dissociative attachment, with the electron on what remains, in eV", "methods_and_checks": ["A threshold is the least energy that an electron has to bring for the parts at rest, with no barrier or resonance calculated, and a negative one means that the step gives out energy. Single points in PySCF, in a triple-zeta basis with diffuse functions (quadruple zeta for CCSD(T)), on ωB97X-D3(BJ) structures, with a shared spin–orbit shift and, unless the value is vertical, zero-point energy. A member may never have been made. Each ion has the lowest form that any start reached. Other isomers weren't searched for, and may lie lower. Thresholds of attachment aren't checked against measurements."], "members": [{"member": "e⁻ + BMe2(NMe3) → BMe2⁻ + NMe3", "ωB97M-V": 0.94, "PBE0-D3(BJ)": 1.16, "r²SCAN-D4": 1.18, "B2GP-PLYP-D3(BJ)": 1.04, "CCSD(T)": 0.96}, {"member": "e⁻ + AlMe2(NMe3) → AlMe2⁻ + NMe3", "ωB97M-V": 0.03, "PBE0-D3(BJ)": 0.22, "r²SCAN-D4": 0.31, "B2GP-PLYP-D3(BJ)": 0.21, "CCSD(T)": 0.11}, {"member": "e⁻ + GaMe2(NMe3) → GaMe2⁻ + NMe3", "ωB97M-V": -0.25, "PBE0-D3(BJ)": -0.17, "r²SCAN-D4": -0.11, "B2GP-PLYP-D3(BJ)": -0.13, "CCSD(T)": -0.19}, {"member": "e⁻ + InMe2(NMe3) → InMe2⁻ + NMe3", "ωB97M-V": -0.55, "PBE0-D3(BJ)": -0.52, "r²SCAN-D4": -0.49, "B2GP-PLYP-D3(BJ)": -0.52, "CCSD(T)": -0.56}], "agreement": {"margin": 0.05, "all methods": {"on_each_member's_sign": {"agree": 3, "disagree": 0, "too_close_to_tell": 1}, "on_each_pair's_order": {"agree": 6, "disagree": 0}}, "PBE0-D3(BJ) against ωB97M-V": {"on_each_member's_sign": {"agree": 3, "disagree": 0, "too_close_to_tell": 1}, "on_each_pair's_order": {"agree": 6, "disagree": 0}, "mean_difference": 0.13, "mean_absolute_difference_as_percent_of_the_mean_size": 29.4, "mean_absolute_difference_in_changes_between_members_as_percent_of_their_mean_size": 14.3}, "r²SCAN-D4 against ωB97M-V": {"on_each_member's_sign": {"agree": 3, "disagree": 0, "too_close_to_tell": 1}, "on_each_pair's_order": {"agree": 6, "disagree": 0}, "mean_difference": 0.18, "mean_absolute_difference_as_percent_of_the_mean_size": 40.7, "mean_absolute_difference_in_changes_between_members_as_percent_of_their_mean_size": 16.0}, "B2GP-PLYP-D3(BJ) against ωB97M-V": {"on_each_member's_sign": {"agree": 3, "disagree": 0, "too_close_to_tell": 1}, "on_each_pair's_order": {"agree": 6, "disagree": 0}, "mean_difference": 0.108, "mean_absolute_difference_as_percent_of_the_mean_size": 24.3, "mean_absolute_difference_in_changes_between_members_as_percent_of_their_mean_size": 9.9}, "CCSD(T) against ωB97M-V": {"on_each_member's_sign": {"agree": 3, "disagree": 0, "too_close_to_tell": 1}, "on_each_pair's_order": {"agree": 6, "disagree": 0}, "mean_difference": 0.0375, "mean_absolute_difference_as_percent_of_the_mean_size": 9.6, "mean_absolute_difference_in_changes_between_members_as_percent_of_their_mean_size": 6.5}}}]}